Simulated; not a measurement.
{"formula": "AgGe2As3", "space_group": "Cc", "property": "Seebeck coefficient against doping and temperature", "of": {"carriers": "holes"}, "method": {"name": "Boltzmann equation at a constant relaxation time, on r²SCAN's bands with spin–orbit coupling", "program": "The DFT code and BoltzTraP2 26.3.1", "known_error": "In our tests on six undoped semimetals at 300 K, it had the wrong sign in four, and missed the measured coefficients by 9 to 177 μV/K. In later tests with the DFT code on ScAs and WSi₂, whose bands overlap by over 1 eV, it had the right signs, and missed their small coefficients by up to 7 μV/K. Our only test on a doped crystal whose bands overlap by over 0.1 eV in r²SCAN was Cu₃SbSe₄, which is really a semiconductor, and there it missed measured coefficients by up to 340 μV/K."}, "notes": ["BoltzTraP2 interpolated the bands from 780 k-points that symmetry leaves distinct, and misses further points near the edges by about 5 meV.", "Each mass is that of one parabolic band with as many holes and the same conductivity or Seebeck coefficient. Those are of the holes alone, and count the undoped crystal's own among them.", "The values without an axis are for grains of all orientations side by side. In so low a symmetry the axes are the conductivity's principal ones, which are found anew at each doping and temperature.", "While one sign of carrier conducts, the coefficient depends on how the relaxation time changes with energy, and not on its length. The second set of values has scattering in proportion to the density of states, which in doped crystals missed measurements by more, nearly always falling short, and sometimes had the wrong sign. Among undoped semimetals it had the measured sign in CoSi, NbP, NbAs, TaAs and ScAs, but on r²SCAN's bands not in Fe₂VAl.", "Doping only moves the Fermi level in the static crystal's bands, which is crude at 10²¹ per cm³. Phonon drag and polarons are left out, and whether the crystal can be so doped or so heated isn't calculated."], "caution": "Some of these results are doubtful; see the notes after them.", "structure": {"cell": {"a": 7.02, "b": 12.305, "c": 6.979, "beta": 107.91}, "sites": [["Ag", "4a", 0, 0.0816, 0], ["Ge", "4a", 0.0047, 0.2552, 0.5014], ["Ge", "4a", 0.4807, 0.0839, 0.4984], ["As", "4a", 0.1179, 0.422, 0.3728], ["As", "4a", 0.1223, 0.0931, 0.3806], ["As", "4a", 0.1274, 0.2554, 0.8802]], "relaxed_in": "r²SCAN", "starting_structure": "a calculated one from the Alexandria database"}, "values": {"net_doping_per_cm3": [1e+18, 1e+19, 1e+20, 1e+21], "seebeck_coefficient_microvolt_per_K": {"300 K": [17, 18, 24, 20], "600 K": [9, 10, 25, 39], "900 K": [-12, -10, 8, 53]}, "seebeck_coefficient_with_scattering_by_density_of_states_microvolt_per_K": {"300 K": [-29, -28, -20, -12], "600 K": [-34, -34, -33, -16], "900 K": [-36, -36, -37, -25]}, "seebeck_coefficient_by_axis_microvolt_per_K": {"best conducting": {"300 K": [30, 31, 35, 19], "600 K": [22, 25, 42, 37], "900 K": [-5, -3, 21, 51]}, "second": {"300 K": [-2, -1, 10, 22], "600 K": [-9, -8, 2, 40], "900 K": [-18, -18, -11, 47]}, "third": {"300 K": [2, 3, 6, 24], "600 K": [-9, -8, 1, 48], "900 K": [-22, -20, -8, 66]}}, "conductivity_over_relaxation_time_1e18_per_ohm_m_s": {"300 K": [21, 21, 24, 44], "600 K": [24, 24, 25, 44], "900 K": [28, 28, 28, 43]}, "conductivity_over_relaxation_time_by_axis_1e18_per_ohm_m_s": {"best conducting": {"300 K": [36, 36, 43, 89], "600 K": [39, 40, 44, 86], "900 K": [47, 47, 49, 82]}, "second": {"300 K": [14, 14, 15, 25], "600 K": [17, 17, 17, 25], "900 K": [20, 20, 20, 26]}, "third": {"300 K": [14, 14, 14, 18], "600 K": [15, 14, 14, 20], "900 K": [16, 16, 16, 21]}}, "undoped_seebeck_coefficient_microvolt_per_K": {"300 K": 17, "600 K": 8, "900 K": -12}, "undoped_seebeck_coefficient_with_scattering_by_density_of_states_microvolt_per_K": {"300 K": -29, "600 K": -34, "900 K": -36}, "undoped_seebeck_coefficient_by_axis_microvolt_per_K": {"best conducting": {"300 K": 30, "600 K": 22, "900 K": -6}, "second": {"300 K": -2, "600 K": -9, "900 K": -18}, "third": {"300 K": 2, "600 K": -9, "900 K": -22}}, "undoped_conductivity_over_relaxation_time_1e18_per_ohm_m_s": {"300 K": 21, "600 K": 24, "900 K": 28}, "undoped_conductivity_over_relaxation_time_by_axis_1e18_per_ohm_m_s": {"best conducting": {"300 K": 36, "600 K": 39, "900 K": 47}, "second": {"300 K": 14, "600 K": 17, "900 K": 20}, "third": {"300 K": 14, "600 K": 15, "900 K": 16}}, "undoped_carriers_of_each_sign_per_cm3": {"300 K": 9e+19, "600 K": 1.2e+20, "900 K": 1.7e+20}, "fermi_level_below_the_valence_band_top_eV": {"300 K": [0.12, 0.12, 0.16, 0.37], "600 K": [0.1, 0.11, 0.14, 0.35], "900 K": [0.09, 0.09, 0.13, 0.33]}, "conductivity_mass_in_electron_masses": {"300 K": [0.25, 0.26, 0.3, 0.64], "600 K": [0.33, 0.33, 0.36, 0.67], "900 K": [0.42, 0.42, 0.45, 0.71]}, "seebeck_mass_in_electron_masses": {"300 K": [0.64, 0.65, 0.71, 0.73], "600 K": [0.69, 0.69, 0.71, 0.8], "900 K": [0.74, 0.74, 0.76, 0.84]}, "highest_power_factor_over_relaxation_time_1e10_W_per_m_K2_s": {"300 K": 1.7, "600 K": 6.8, "900 K": 12}, "doping_at_that_power_factor_per_cm3": {"300 K": 1e+21, "600 K": 1e+21, "900 K": 1e+21}, "seebeck_coefficient_at_that_power_factor_microvolt_per_K": {"300 K": 20, "600 K": 39, "900 K": 53}, "overlap_of_these_bands_eV": 0.36}, "ground_state": {"method": "r²SCAN", "program": "dft", "energy_above_hull_meV_per_atom": 73, "magnetic_order": "none"}, "notes_on_the_results": {"notes": ["The undoped crystal's own electrons and holes change the coefficient by 10 μV/K or more up to 10²⁰ per cm³ at 300 K, up to 10²⁰ at 600 K and up to 10²¹ at 900 K, and the second set's often at heavier doping and lower temperature too. Those values, of which some even have their sign reversed, hang on the overlap, and on giving electrons and holes the same relaxation time. r²SCAN can close a real gap. HSE06 gives these bands no gap.", "The bands have an overlap of 0.36 eV, against an overlap of 0.33 eV without spin–orbit coupling. A narrow gap or an overlap can change much with the method, and these results with it.", "Within 0.3 eV of their top, the valence bands have maxima at a point near k = (0.1, 0.13, 0) (2 valleys, in one spin–orbit branch). Here k is in the reciprocal axes of the conventional cell. Valleys with a barrier of under 15 meV between them count as one. Where the coupling parts the spins, a valley that is named for a point may lie beside it.", "If the real crystal has a gap, even HSE06 may leave it too narrow or closed, since the structure was relaxed without one, which can move the bonds that set it.", "The undoped values hang on the overlap, and the coefficient above all on the assumption that electrons and holes have the same relaxation time. At 300 and 600 K the two sets disagree even in its sign, so the bands alone don't settle it.", "The highest power factor is sought among the dopings of 10¹⁷ to 10²¹ per cm³ that give the coefficient the carriers' own sign, and leave the Fermi level within 0.5 eV of the overlap. At 300, 600 and 900 K it is still rising at one of those limits. At 300, 600 and 900 K its coefficient is under 100 μV/K in size, so the carriers' own conduction of heat would leave a poor thermoelectric."]}, "run_times": {"this_property": ["r²SCAN+SOC single point with band energies, 7 runs (12 atoms, 192 k-points): from 74 s (bands at 46 k-points) to 2.1 min (bands at 131 k-points) on 16 vCPUs (AMD EPYC), summing to 13 min.", "BoltzTraP2, band interpolation and Boltzmann transport (12 atoms, 18 bands, 780 irreducible k-points): 38 s on 4 vCPUs (AMD EPYC).", "BoltzTraP2, band interpolation and search for valleys (12 atoms, 18 bands, 780 irreducible k-points): 26 s on 4 vCPUs (AMD EPYC).", "Together these used 3.6 vCPU-hours."]}}